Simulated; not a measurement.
{"formula": "AgInP2O7", "space_group": "P2_1/c", "property": "electric field gradients and quadrupole couplings", "method": {"name": "r²SCAN", "program": "dft", "known_error": "In our tests on 74 crystals, 83 quadrupole couplings of various elements lay typically 10% from the measured ones, and within 25% four times in five, though small ones can be far off."}, "notes": ["The gradients are for atoms at rest. Vzz is the tensor's principal value of largest size. A coupling is the size of eQVzz/h, for the isotope's tabulated quadrupole moment Q (Stone, IAEA, INDC(NDS)-0833, 2021). A site's number counts its element's sites in the structure's order.", "Spin–orbit coupling is left out, which can move the gradients at and beside In. In our tests it moved some heavy elements' by next to nothing, and Bi's in Bi₂Se₃ by over half.", "The remaining notes are on the crystal's structure and ground state.", "r²SCAN puts Cu's and Ag's filled d levels too high, so such a compound's gap is typically 0.8 to 1.5 eV too narrow, and can close."], "caution": "Some of these results are doubtful; see the notes after them.", "values": {"sites": {"Ag": {"Vzz_1e21_V_per_m2": -7.93, "asymmetry": 0.16}, "In": {"Vzz_1e21_V_per_m2": 2.88, "asymmetry": 0.45, "Vzz_axis": "at 76° to its shortest bond (to O)", "isotope": "115In", "quadrupole_coupling_size_MHz": 53.8, "highest_NQR_line_MHz": 8.82}, "P1": {"Vzz_1e21_V_per_m2": 5.64, "asymmetry": 0.18}, "P2": {"Vzz_1e21_V_per_m2": 5.6, "asymmetry": 0.29}, "O1": {"Vzz_1e21_V_per_m2": 10.1, "asymmetry": 0.44, "isotope": "17O", "quadrupole_coupling_size_MHz": 6.23, "highest_NQR_line_MHz": 1.8}, "O2": {"Vzz_1e21_V_per_m2": 8.56, "asymmetry": 0.7, "isotope": "17O", "quadrupole_coupling_size_MHz": 5.3, "highest_NQR_line_MHz": 1.47}, "O3": {"Vzz_1e21_V_per_m2": 9.37, "asymmetry": 0.41, "isotope": "17O", "quadrupole_coupling_size_MHz": 5.8, "highest_NQR_line_MHz": 1.69}, "O4": {"Vzz_1e21_V_per_m2": 9.35, "asymmetry": 0.47, "isotope": "17O", "quadrupole_coupling_size_MHz": 5.79, "highest_NQR_line_MHz": 1.67}, "O5": {"Vzz_1e21_V_per_m2": 10.7, "asymmetry": 0.11, "isotope": "17O", "quadrupole_coupling_size_MHz": 6.6, "highest_NQR_line_MHz": 1.98}, "O6": {"Vzz_1e21_V_per_m2": 13.4, "asymmetry": 0.4, "isotope": "17O", "quadrupole_coupling_size_MHz": 8.27, "highest_NQR_line_MHz": 2.41}, "O7": {"Vzz_1e21_V_per_m2": 8.9, "asymmetry": 0.92, "isotope": "17O", "quadrupole_coupling_size_MHz": 5.51, "highest_NQR_line_MHz": 1.47}}}, "structure": {"cell": {"a": 7.504, "b": 8.302, "c": 9.859, "beta": 111.93}, "sites": [["Ag", "4e", 0.2021, 0.0293, 0.1895], ["In", "4e", 0.2453, 0.0041, 0.7461], ["P", "4e", 0.1769, 0.7114, 0.9484], ["P", "4e", 0.4216, 0.2476, 0.0376], ["O", "4e", 0.0439, 0.5889, 0.8465], ["O", "4e", 0.1347, 0.6145, 0.3939], ["O", "4e", 0.1941, 0.7032, 0.1065], ["O", "4e", 0.3251, 0.2156, 0.8751], ["O", "4e", 0.309, 0.1334, 0.5877], ["O", "4e", 0.3785, 0.6627, 0.9368], ["O", "4e", 0.471, 0.0936, 0.1305]], "relaxed_in": "r²SCAN", "starting_structure": "a measured one from the Crystallography Open Database"}, "ground_state": {"method": "r²SCAN", "program": "dft", "energy_above_hull_meV_per_atom": 0, "magnetic_order": "none"}, "notes_on_the_results": {"notes": ["By Löwdin's projections, In's p orbital along the axis of Vzz holds 0.37 electrons, and the two across it 0.37 each on average. These counts move charge from anions to cations, so they compare only between sites with like neighbours, and to about 0.03 electron. In our tests an imbalance of under 0.2 electron followed the gradient poorly.", "Where the asymmetry is near 1, Vzz's sign and axis say little."]}, "run_times": {"this_property": ["r²SCAN single point with electric field gradients (44 atoms, 72 k-points): 21 s on 16 vCPUs (AMD EPYC).", "r²SCAN single point (44 atoms, 72 k-points): 32 s on 16 vCPUs (AMD EPYC).", "Together these used 14 vCPU-minutes."]}}